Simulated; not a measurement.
{"formula": "MgGeF4", "space_group": "C2", "property": "piezoelectric response", "method": {"name": "r²SCAN+rVV10, from the Berry phases and stresses of strained cells, the Born charges and the vibrations at Γ, at 0 K, with the response to a field in r²SCAN", "program": "dft", "known_error": "In our tests of r²SCAN on three crystals like wurtzite, d₃₃ was 2 to 20% from the measured one, and a soft crystal's coefficients, or those whose electrons' and atoms' parts largely cancel, can be much further off."}, "notes": ["The coefficients are the independent ones of one domain, in Voigt's notation, with x along a and y in the plane of a and b. e is for a held strain, and d for a free crystal. Both change sign in the inverted crystal.", "The remaining notes are on the crystal's structure and ground state.", "The gap of a halide in r²SCAN+rVV10 is typically 25 to 35% too narrow, by our tests."], "caution": "Some of these results are doubtful; see the notes after them.", "values": {"largest_longitudinal_e_C_per_m2": 0.15, "largest_longitudinal_d_pC_per_N": null, "largest_shear_d_pC_per_N": null, "size_of_hydrostatic_d_pC_per_N": 1.0, "largest_longitudinal_g_mV_m_per_N": null, "largest_thickness_coupling_k2_percent": 1.2, "largest_shear_thickness_coupling_k2_percent": null, "largest_clamped_film_e31f_C_per_m2": 0.5, "largest_harvesting_figure_GPa": null, "e_C_per_m2": {"e14": 0.18, "e16": -0.12, "e21": 0.08, "e22": -0.14, "e23": -0.07, "e25": -0.14, "e34": 0.19, "e36": -0.29}, "d_pC_per_N": null, "elastic_constants_GPa": {"C11": 47.9, "C12": 7.8, "C13": 13.4, "C22": 68.5, "C23": 23.8, "C33": 53.4, "C44": 27.3, "C55": 16.6, "C66": 6.8, "C15": 2.4, "C25": -7.4, "C35": -0.4, "C46": -8.0}}, "structure": {"cell": {"a": 13.432, "b": 5.554, "c": 4.689, "beta": 110.22}, "sites": [["Mg", "2a", 0, 0, 0], ["Mg", "2b", 0, 0.4521, 0.5], ["Ge", "4c", 0.1938, 0.8059, 0.6624], ["F", "4c", 0.0592, 0.7438, 0.3224], ["F", "4c", 0.063, 0.2302, 0.3086], ["F", "4c", 0.1321, 0.9841, 0.8923], ["F", "4c", 0.1454, 0.5323, 0.8095]], "relaxed_in": "r²SCAN+rVV10", "starting_structure": "a calculated one from the Alexandria database"}, "ground_state": {"method": "r²SCAN+rVV10", "program": "dft", "energy_above_hull_meV_per_atom": 92, "magnetic_order": "none"}, "notes_on_the_results": {"notes": ["Strain coefficients, for a free crystal, as calculated but too unsure to count: d₁₄ = 2.4, d₁₆ = −14.6, d₂₁ = 2.9, d₂₂ = −3.2, d₂₃ = −0.7, d₂₅ = −10.2, d₃₄ = −8.9 and d₃₆ = −54.2 pC/N.", "The longitudinal e is largest in size along (x, y, z) = (0.50, 0.84, 0.22), at −0.15 C/m². Of that, +0.12 comes from the electrons with the atoms held, and −0.27 from the atoms' shifts, to which the vibration at 435 cm⁻¹ (79% F and 13% Ge, by kinetic energy) gives −0.29.", "A plate's most nearly longitudinal thickness vibration has a coupling k² of up to 1.2%, with the plate's normal along (x, y, z) = (0.71, 0.68, 0.20). Along it, the static permittivity with the cell held is 5.7, and the stiffness against stretching is 36 GPa. A shear thickness vibration's k² is too unsure to count as a result, since a small error in the forces would change it by more than a quarter.", "In a film that its substrate holds in the plane, the transverse coefficient e₃₁,f, which is the charge on its faces for a stretch in the plane, is up to 0.50 C/m² in size, with the film's normal along (x, y, z) = (0.87, 0.18, 0.47). With that normal, e₃₁,f is +0.50 C/m² for a stretch along (x, y, z) = (−0.43, 0.73, 0.53), against −0.27 for one across that. Of the +0.50, −0.03 comes from the electrons with the atoms held, and +0.53 from the atoms' shifts. Its square over the permittivity is too unsure to count as a result, since a small error in the forces would change that by more than a quarter.", "The strain coefficients d are too unsure to count one by one, since together they would change by more than a quarter with C₁₁, C₂₂, … C₆₆ each 1 GPa stiffer and the vibrations stiffer by their likely error. Most of that change comes from the vibrations, the lowest of which is at 61 cm⁻¹. So stiffened, the largest longitudinal d would be 9.8 pC/N, a plate's largest voltage coefficient g would be 167 mV m/N and the largest shear coefficient would be 32.3 pC/N. The hydrostatic coefficient, which is the polarisation that an equal pressure on all sides gives, is less sensitive, and is 1.0 pC/N in size. For a field along the polar axis, in whichever sense gives the larger result, the least of the three principal strain coefficients is −4.3 pC/N.", "Those oversensitive figures came out as follows: the shear k² 7.9%, e₃₁,f²/ε 4.4 GPa, the largest longitudinal d 16.7 pC/N, a plate's largest g 263.9 mV m/N and the largest shear coefficient 54.3 pC/N.", "The remaining notes are on the crystal's structure and ground state.", "The crystal's relaxation began in space group P1 with 12 atoms in the primitive cell, and ended within 0.03 Å of the higher symmetry of space group C2."]}, "run_times": {"this_property": ["r²SCAN+rVV10 finite-difference Γ-point phonons with their ground state (12 atoms, 72 k-points): 3.5 min on 16 vCPUs (Intel Xeon).", "r²SCAN DFPT permittivity and Born charges with their ground state (12 atoms, 72 k-points, further k-points of its own for the field's response): 13 s on 16 vCPUs (AMD EPYC).", "r²SCAN+rVV10 single point with Berry-phase polarisation, 13 runs (12 atoms, 120 k-points): 4 to 21 s each on 16 vCPUs, summing to 2.4 min.", "Together these used 97 vCPU-minutes."]}}